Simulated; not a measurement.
{"film": "Mo", "face": "Mo(110)", "precursor": "Mo(CH2CHCH2)Cp(CO)2", "co_reactants": ["O2", "NH3"], "abbreviations": {"CpH": "cyclopentadiene, C5H6", "Cp": "cyclopentadienyl, C5H5"}, "about": "A calculated cycle of thermal atomic layer deposition (ALD), in growth on one face of the film itself, so it says nothing of nucleation on another material. Its values are calculated, and use a measurement only where they say so. The precursor and the process may never have been tried, and volatility wasn't calculated. * marks an adsorbed species, (g) a gas and (s) a solid. Formulas show which atoms are joined, and no multiple bonds.", "caveat": "In rev-vdW-DF2's tests of this slab with Cl, CO and an adatom, a finer k-mesh than the energies' moved an energy of adsorption by up to 0.03 eV (1.5%), a wider cell (where the site was the same) by 0.02 eV (0.8%), and more held layers by 0.02 eV (0.9%), where the percentages are of those energies' mean size. ", "series": ["Thermal ALD on Mo(110) with O2 and then NH3, in which the metal's precursor changes", "Thermal ALD on Mo(110) from Mo(CH2CHCH2)Cp(CO)2, in which the co-reactant changes", "Thermal ALD from Mo(CH2CHCH2)Cp(CO)2 and O2 and then NH3, in which the film or its face changes"], "conditions": "Mo(CH2CHCH2)Cp(CO)2 at 10 Pa for 2 s, then O2 at 100 Pa for 10 s, then NH3 at 100 Pa for 10 s, each followed by 5 s in vacuum.", "method": {"slab": "The slab was cut from the crystal at rev-vdW-DF2's lattice (a = 3.149 Å), and is 6.7 Å thick, with its lowest 50% of atoms held.", "dft": "Plane-wave PAW DFT in our DFT code. Each adsorbed fragment and each step was calculated alone on a slab about 11 to 14 Å wide. Learned potentials proposed poses and paths, and rev-vdW-DF2 gave the structures and the adsorbates' harmonic vibrations. r²SCAN+rVV10, optB88-vdW and RPBE are single points on those. optB88-vdW is close kin to rev-vdW-DF2, so their agreement shows little. RPBE has no dispersion, and can leave a molecule unbound on those structures, which acts as a false barrier to its landing, so its kinetics means little for bulky precursors.", "network": "The steps were listed by rule: the loss of each ligand, the scissions of small fragments, chosen transfers of H and of ligands, and the ways to volatile products. A step outside that list may be faster. A metal complex or silane that any of our cycles doses is taken only in the pose in which it lands, even where a step makes it on the face. Some have a form that is lower by 0.2 to about 2 eV, so such a step can be far too slow. A larger ligand breaks down only by the one or two routes that a rough search with the learned potential PET-MAD found easiest, and takes H in one order. That choice matters: for one Ru precursor, adding other cycles' carbon fragments cut the growth 7 to 600 times, and the precursor's own deposition thousands of times.", "rates": "Harmonic transition-state theory, on the adsorbates' own modes less a saddle's lowest, with those under 50 cm⁻¹ raised to that, and ideal gases with their full entropy. There's no tunnelling, and equivalent paths count once. Diffusion and a molecule's landing in its adsorbed state are assumed to have no barrier. An atom joins or leaves a solid, with no barrier, as a bare adatom. On a flat face a lone one usually lies well above the solid, so the last ligand may leave more easily at a real step or island. A metal atom can also do so with one of the face's O, as at a kink, and in a further run with one halogen. Either can give etching, which may or may not be real. Where DFT's layers of a compound film's own elements, or of Al or Zn, gather into islands, atoms also pass straight between those and the solids, which can speed etching as well as growth, though a step's values are a lone adatom's. Other atoms first have to leave theirs.", "simulation": "Our own mean-field rate equations, with 15 sites a nm² and nothing fitted to measurements, ran from the clean face for up to 100 cycles. Residues can go on building up for thousands, so even a growth that isn't marked as still changing may later fall, or stop. By-products never return, one with a metal, Si or B but no C or H leaves no faster than its vapour pressure in that functional allows (where it isn't also a reactant, and the calculated solids and 100 Pa of O2 can make it up; RPBE's is often many powers of ten above the others', and can give false etching), and the face keeps its structure. In a cycle, residues stay on top and block the face, and a solid that their chemical potentials favour is only noted. The precursor was also run by itself, on the steps that all its cycles on this face share, and once more with its metal's carbides, nitrides, oxides and phosphides free to grow and one atomic layer of the film within reach. Any carbon of its own can also become graphite, with no barrier, in a third such run, and in no other. In those three its own O, and its N except on a nitride, are crowded as its other fragments are. No other solid has a surface of its own, so the model can miss the growth of an oxide that ends a real window. The cycles ended sooner only where they repeated exactly, or were very slow to integrate. Any others are marked as still changing if their deposit varied by over 5% plus 0.005 atoms a nm² in the last 30, unless they swing. A swing's mean can depend on the time steps. Bare foreign adatoms that are under 1e-20 a site name no solid, unless the face also holds islands of them, or bare carbon chains.", "crowding": "A fragment's binding weakens as in DFT's layers of it, or of one with the same two or more atoms other than H, and steeply beyond the densest, which a small cell can make too sharp for a large ligand. Any other, and NH3, is raised by the layer's spreading pressure times its van der Waals footprint, and if it's volatile by at most its binding. Any attraction in DFT's layers is left out, unless single atoms gather into islands. A gas with a calculated vapour pressure counts as volatile above 1e-4 Pa, a sharp switch that can itself start or stop the growth. Only this cycle's own layers lend their curves, so another cycle on this face may crowd the same fragment differently. A molecule that may lie on top of the layer takes almost no room, so one that evaporates slowly can pile up past a layer. A metal complex's saddle is raised as its reactants are, and any other by the mean of its two sides. There are no hydrogen bonds between unlike species, so NH3 and H2O are hindered too much. In 5678 of our rev-vdW-DF2 calculations of a fragment or a saddle in a layer of another, made after this rule was chosen, the mean rise was 0.52 eV, and 0.80 eV by this rule, whose mean error was 0.50 eV (77% of the rises' mean size). 40% of those layers were of O, CO, Cl or F, and 75% on pure metals. A full layer can jam, since a step's products need their whole size in it, which can give a false lack of growth. Growth can be very sensitive to those sizes: making one residue 7% smaller cut one cycle's a hundredfold, and giving fragments that differ only in H their own sizes, in place of one, moved some onsets by over 200 K, in several functionals alike. The model also assumes that H crowds only H, that bare metal atoms crowd only each other, that a co-reactant's own O, N, halogen, Si, B, Al or Zn species crowd only each other (but for O beside a halide or oxide precursor), and that all the rest crowd each other. In DFT's layers those groups do crowd each other. The assumption stands in for a real layer's defects and for reactions on top of it, so the groups' amounts can add up to more than a real face holds. One further run has a single group. Where a layer was calculated in two cells, and its lone fragment binds more strongly in the wider one than in the narrower, that gain is left out, as is any smaller repulsion."}, "checks_against_measurements": ["This model missed our pass mark against published processes (70% of each outcome right, and temperatures within 50 K, better than guessing their median and 75% in order). So did an earlier version, whose cases guided its changes. It ran at its own doses, on flat faces, and is fitted to no case, but wasn't built blind to any. Growth counted, self-limited or not, at any temperature that the paper tried, unless one foreign solid stayed favoured. The figures are rev-vdW-DF2's. Its new cases are too few for a pass. Of 6 processes that grew the metal, it grew it in 3, but all of those are just old cases with one more dose. In 6 that grew an oxide or a nitride, it grew no metal, but nothing else either. For 7 precursors, its temperatures of decomposition were a mean 219 K from the published ones (42% of the absolute temperature; +162 K with its sign), or 120 K (23%; +40 K) if their carbon can become graphite, against 85 K for guessing their median. Many of the published ones are only upper bounds, and one is disputed. On the old cases, which are no test of the changes, it grew the metal in 19 of the 24 that did (RPBE in 4, and rev-vdW-DF2 in 2 if every adsorbate crowds every other), and wrongly in 3 of the 11 that didn't. It was off by 78 K (16%; +58 K) in 18 lowest reported temperatures of growth, against 47 K for guessing, and by 267 K (50%; +255 K) in 8 of decomposition, or 126 K (24%; +37 K) with graphite, against 86 K. Temperatures outside 50 to 650 °C count as those ends, and without graphite 9 of the 15 precursors didn't decompose below 650 °C. Most of the processes that grew the metal burn the ligands of Ru, Rh or Ir, and none confirms the model's growth from a chloride, or of a silicide or an aluminide.", "Against the tabulated enthalpies of 26 whole reactions of 12 precursors (halides, carbonyls and RuO₄), for each molecule of precursor, the mean absolute error was 1.57 eV (47% of the mean size) in rev-vdW-DF2, 1.59 (47%) in r²SCAN+rVV10, 1.94 (57%) in optB88-vdW and 1.76 (52%) in RPBE. Every one was too far uphill in every method, so the methods' spread doesn't show this error. VASP repeated three of them in all but RPBE, and was a further 0.05 to 0.36 eV uphill (2% to 13% of the error). In rev-vdW-DF2, 93 differences between them of over 0.3 eV (5.1 on average) were 15% off, and 95% had the right sign. So rev-vdW-DF2 missed our pass mark (0.5 eV and 15%). For 3 that burn two precursors' ligands, the mean absolute error was 5.53 eV (8.9% of the mean size) in rev-vdW-DF2, 4.46 (7.1%) in r²SCAN+rVV10, 5.67 (9.1%) in optB88-vdW and 4.88 (7.8%) in RPBE. So rev-vdW-DF2 missed our pass mark (the same).", "Against 15 barriers of small molecules on Ru, Rh, Ir and NiAl, derived from measurements (three are those of functionals that match molecular beams, one of them RPBE), the mean absolute error was 0.41 eV (46% of the mean size) in rev-vdW-DF2, 0.50 (55%) in r²SCAN+rVV10, 0.35 (39%) in optB88-vdW and 0.16 (18%) in RPBE. On average rev-vdW-DF2 put the 7 from the gas 0.56 eV (77%) too low, the 5 splittings on the surface 0.29 eV (31%) too low and the 3 recombinations 0.28 eV (22%) too high. In rev-vdW-DF2, 29 differences between them of over 0.2 eV (0.87 on average) were 58% off, and 86% had the right sign. So rev-vdW-DF2 missed our pass mark (0.2 eV and 25%, with differences under 50% off and 85% right in sign). RPBE met it. Trends between faces are barely tested. No measured case had a halogen, a precursor or a large ligand, or was on Mo or a silicide.", "Against 9 binding energies of H, O and small molecules on Ru, Rh and Ir, derived from measurements, the mean absolute error was 0.33 eV (29% of the mean size) in rev-vdW-DF2, 0.49 (43%) in r²SCAN+rVV10, 0.33 (29%) in optB88-vdW and 0.29 (25%) in RPBE. In rev-vdW-DF2, all of them were too strong. RPBE's error is mostly that of NH₃ and two alkanes, which it binds too weakly or not at all. In rev-vdW-DF2, 7 differences between them of over 0.2 eV (0.61 on average) were 25% off, and 100% had the right sign. So rev-vdW-DF2 missed our pass mark (0.2 eV and 25%, with differences under 50% off and 85% right in sign). Trends between faces are barely tested. No measured case had a halogen, a precursor or a large ligand, or was on Mo or a compound."], "this_network": {"fragments": 108, "steps": {"with a saddle": 193, "with no saddle on their lowest proposed path": 3, "with an estimated top": 8}, "layers": 19}, "how_steps_are_given": "Each functional's list is the reaction energy and the barrier (electronic, in eV), and log10 of the rate constant per second at 200, 300 and 400 °C. All are for the bare face, and count from reactants that lie apart, so crowding changes them. A rate is the constant times each reactant's coverage, and a landing's is for one site at its dose's pressure. The bonds and the prefactor are rev-vdW-DF2's, and the prefactor goes with the electronic barrier at 300 °C. The lists of fastest steps rank only scissions, chosen transfers and desorption, and not additions or most other reverse steps, which may be faster.", "cycle": {"simulation": "rev-vdW-DF2's at 400 °C", "outcome": "self-limited growth", "its last cycle's balance for each Mo atom, to two figures, without traces but with side reactions, which an endless supply of gas can make huge": "Mo(CH2CHCH2)Cp(CO)2(g) + 8.6 O2(g) → Mo(s) + 9.3 CO2(g) + 0.63 CO(g) + 5 H2(g)", "route": "One closed route along that cycle's net flows, for one unit of Mo. Others run beside it, so its net reaction needn't be the balance. On balance this route takes up no NH3.", "net": {"reaction": "Mo(CH2CHCH2)Cp(CO)2(g) + 9 O2(g) → Mo(s) + 10 CO2(g) + 5 H2(g)", "electronic energy, and free energy at 200, 300 and 400 °C with each gas at 1 bar, in eV": {"rev-vdW-DF2": [-36.32, -39.47, -40.0, -40.55], "r²SCAN+rVV10": [-35.57, -38.73, -39.26, -39.8], "optB88-vdW": [-36.43, -39.58, -40.12, -40.66], "RPBE": [-36.02, -39.18, -39.71, -40.25]}, "agreement": "The functionals agree on the sign at 300 °C, where they differ by up to 0.86 eV, or 2% of its mean size.", "by_other_methods": {"about": "Enthalpy at 298 K, partly from measurement. The gases and the solid's free atoms are in each method, in Gaussians, with rev-vdW-DF2's vibrations. The atoms condense by their elements' measured enthalpies of sublimation (CRC Handbook, 2000), and a compound forms from its elements in rev-vdW-DF2. It has no spin–orbit coupling, whose lowering of a heavy atom would put deposition further downhill. No rate or simulation uses it. Against the tabulated enthalpies of 12 reductions of gaseous halides and oxides by H₂, the mean absolute error was 0.46 eV (20% of the mean size) in ωB97M-V, 0.55 (23%) in ωB97M(2) and 0.35 (15%) in CCSD(T). So ωB97M-V missed our pass mark (0.5 eV and 15%). On the 26 reactions by which the slabs' methods were checked, the mean absolute error was 0.72 eV (21% of the mean size) in ωB97M-V, 0.85 (25%) in ωB97M(2) and 0.32 (9.4%) in CCSD(T). On the 3 that burn ligands, the mean absolute error was 1.68 eV (2.7% of the mean size) in ωB97M-V, 1.68 (2.7%) in ωB97M(2) and 0.32 (2.1%) in CCSD(T) (on the 1 that gave a value). No scored case had Rh or Ir.", "enthalpy_at_25_°C_eV": {"CCSD(T)": -39.0, "ωB97M-V": -38.75, "ωB97M(2)": -38.36}}}, "doses": [{"dose": "Mo(CH2CHCH2)Cp(CO)2", "sum": "Mo(CH2CHCH2)Cp(CO)2(g) → MoCp(CO)2* + 5/2 H2(g) + 3/2 C2*", "steps": [{"step": "Mo(CH2CHCH2)Cp(CO)2(g) → Mo(CH2CHCH2)Cp(CO)2*", "rev-vdW-DF2": [-5.17, 0.0, 3.7, 3.7, 3.6], "r²SCAN+rVV10": [-5.74, 0.0, 3.7, 3.7, 3.6], "optB88-vdW": [-4.85, 0.0, 3.7, 3.7, 3.6], "RPBE": [-2.33, 0.0, 3.7, 3.7, 3.6]}, {"step": "Mo(CH2CHCH2)Cp(CO)2* → MoCp(CO)2* + CH2CHCH2*", "note": "Its top isn't a converged saddle, but is held where a learned potential's was.", "rev-vdW-DF2": [-1.34, 0.14, 11.3, 11.6, 11.8], "r²SCAN+rVV10": [-1.46, 0.15, 11.2, 11.5, 11.7], "optB88-vdW": [-1.33, 0.1, 11.7, 11.9, 12.1], "RPBE": [-1.49, 0.12, 11.5, 11.7, 11.9], "log10_prefactor": 12.8}, {"step": "CH2CHCH2* → CH2CHCH* + H*", "rev-vdW-DF2": [-0.37, 0.53, 9.2, 10.0, 10.6], "r²SCAN+rVV10": [-0.41, 0.58, 8.7, 9.6, 10.3], "optB88-vdW": [-0.37, 0.54, 9.1, 9.9, 10.5], "RPBE": [-0.35, 0.57, 8.9, 9.7, 10.4], "bonds_at_the_saddle": "C–H 1.76 Å", "log10_prefactor": 14.7}, {"step": "CH2CHCH* → CHCHCH* + H*", "rev-vdW-DF2": [-0.43, 0.39, 10.3, 10.8, 11.2], "r²SCAN+rVV10": [-0.51, 0.4, 10.2, 10.7, 11.1], "optB88-vdW": [-0.37, 0.41, 10.0, 10.6, 11.0], "RPBE": [-0.35, 0.4, 10.1, 10.7, 11.1], "bonds_at_the_saddle": "C–H 1.53 Å", "log10_prefactor": 14.2}, {"step": "CHCHCH* → C2H2* + CH*", "rev-vdW-DF2": [-1.16, 0.17, 11.2, 11.5, 11.7], "r²SCAN+rVV10": [-1.32, 0.15, 11.5, 11.8, 11.9], "optB88-vdW": [-1.18, 0.18, 11.1, 11.5, 11.7], "RPBE": [-1.22, 0.16, 11.4, 11.6, 11.9], "bonds_at_the_saddle": "C–C 1.84 Å", "log10_prefactor": 13.1}, {"step": "C2H2* → CHC* + H*", "rev-vdW-DF2": [-0.03, 1.07, 3.5, 5.3, 6.5], "r²SCAN+rVV10": [-0.08, 1.12, 3.0, 4.8, 6.1], "optB88-vdW": [-0.01, 1.1, 3.2, 5.0, 6.3], "RPBE": [0.01, 1.12, 3.0, 4.9, 6.2], "bonds_at_the_saddle": "C–H 1.69 Å", "log10_prefactor": 14.7}, {"step": "CHC* → C2* + H*", "rev-vdW-DF2": [-0.15, 1.0, 3.8, 5.5, 6.6], "r²SCAN+rVV10": [-0.21, 1.02, 3.6, 5.3, 6.5], "optB88-vdW": [-0.14, 1.05, 3.3, 5.1, 6.3], "RPBE": [-0.1, 1.05, 3.3, 5.0, 6.3], "bonds_at_the_saddle": "C–H 1.39 Å", "log10_prefactor": 14.3}, {"step": "CH* → C* + H*", "rev-vdW-DF2": [-0.01, 1.11, 2.3, 4.2, 5.5], "r²SCAN+rVV10": [-0.03, 1.18, 1.5, 3.5, 4.9], "optB88-vdW": [0.04, 1.17, 1.6, 3.6, 5.0], "RPBE": [0.16, 1.24, 0.9, 3.0, 4.5], "bonds_at_the_saddle": "C–H 1.53 Å", "log10_prefactor": 13.9}, {"step": "2 C* → C2*", "times": "1/2", "rev-vdW-DF2": [-0.13, 1.65, -4.3, -1.3, 0.9], "r²SCAN+rVV10": [-0.1, 1.72, -5.0, -1.9, 0.4], "optB88-vdW": [-0.21, 1.57, -3.5, -0.6, 1.4], "RPBE": [-0.35, 1.39, -1.5, 1.1, 2.8], "bonds_at_the_saddle": "C–C 2.06 Å", "log10_prefactor": 13.2}, {"step": "2 H* → H2*, with no saddle by assumption", "times": "5/2", "note": "Many starts of H2* fell apart as they relaxed on the learned potential PET-MAD, so the simulation lets it split and rejoin with no saddle, beside any path that has one. DFT didn't test that.", "reaction_energy_eV": {"rev-vdW-DF2": 1.01, "r²SCAN+rVV10": 1.13, "optB88-vdW": 0.99, "RPBE": 0.95}}, {"step": "H2* → H2(g)", "times": "5/2", "rev-vdW-DF2": [0.4, 0.4, 10.5, 11.1, 11.6], "r²SCAN+rVV10": [0.49, 0.49, 9.5, 10.3, 10.9], "optB88-vdW": [0.35, 0.35, 11.0, 11.6, 11.9], "RPBE": [0.21, 0.21, 12.6, 12.8, 13.0], "log10_prefactor": 14.7}]}, {"dose": "O2", "sum": "MoCp(CO)2* + 9 O2(g) + 3/2 C2* → Mo(s) + 10 CO2(g) + 5/2 H2(g)", "steps": [{"step": "MoCp(CO)2* → MoCp(CO)* + CO*", "rev-vdW-DF2": [0.77, 0.92, 3.3, 5.1, 6.3], "r²SCAN+rVV10": [0.76, 0.96, 2.9, 4.7, 5.9], "optB88-vdW": [0.88, 0.9, 3.5, 5.2, 6.4], "RPBE": [1.12, 1.12, 2.6, 4.5, 5.9], "bonds_at_the_saddle": "Mo–C 2.69 Å", "log10_prefactor": 13.1}, {"step": "MoCp(CO)* → Mo(CO)* + (Cp)*", "rev-vdW-DF2": [0.33, 0.97, 2.0, 3.9, 5.2], "r²SCAN+rVV10": [0.4, 1.03, 1.5, 3.4, 4.8], "optB88-vdW": [0.27, 0.94, 2.4, 4.2, 5.5], "RPBE": [0.15, 0.94, 2.5, 4.2, 5.5], "bonds_at_the_saddle": "Mo–C 3.12 Å", "log10_prefactor": 12.5}, {"step": "(Cp)* → CHCHCHCHCH*", "rev-vdW-DF2": [-0.53, 0.63, 6.7, 7.8, 8.6], "r²SCAN+rVV10": [-0.61, 0.65, 6.6, 7.7, 8.5], "optB88-vdW": [-0.52, 0.66, 6.4, 7.6, 8.4], "RPBE": [-0.46, 0.69, 6.2, 7.4, 8.2], "bonds_at_the_saddle": "C–C 2.00 Å", "log10_prefactor": 13.4}, {"step": "CHCHCHCHCH* → CHCHCCHCH* + H*", "rev-vdW-DF2": [-0.44, 0.43, 10.5, 11.0, 11.4], "r²SCAN+rVV10": [-0.53, 0.4, 10.7, 11.2, 11.6], "optB88-vdW": [-0.42, 0.48, 9.9, 10.5, 11.0], "RPBE": [-0.38, 0.49, 9.8, 10.5, 10.9], "bonds_at_the_saddle": "C–H 1.54 Å", "log10_prefactor": 14.8}, {"step": "CHCHCCHCH* → CHCHCCH* + CH*", "rev-vdW-DF2": [-0.7, 0.56, 7.8, 8.7, 9.4], "r²SCAN+rVV10": [-0.83, 0.51, 8.3, 9.2, 9.8], "optB88-vdW": [-0.64, 0.67, 6.5, 7.7, 8.6], "RPBE": [-0.72, 0.61, 7.2, 8.2, 9.0], "bonds_at_the_saddle": "C–C 1.90 Å", "log10_prefactor": 13.6}, {"step": "CHCHCCH* → C2H2* + CHC*", "rev-vdW-DF2": [-0.95, 0.41, 8.9, 9.6, 10.1], "r²SCAN+rVV10": [-1.09, 0.4, 9.0, 9.7, 10.2], "optB88-vdW": [-0.95, 0.46, 8.4, 9.2, 9.8], "RPBE": [-0.97, 0.46, 8.4, 9.2, 9.8], "bonds_at_the_saddle": "C–C 1.85 Å", "log10_prefactor": 13.2}, {"step": "Mo(CO)* → Mo* + CO*", "rev-vdW-DF2": [0.2, 0.2, 11.1, 11.5, 11.8], "r²SCAN+rVV10": [0.17, 0.2, 10.9, 11.4, 11.7], "optB88-vdW": [0.16, 0.16, 11.9, 12.1, 12.3], "RPBE": [0.12, 0.12, 12.6, 12.9, 13.1], "bonds_at_the_saddle": "Mo–C 2.77 Å", "log10_prefactor": 13.3}, {"step": "O2(g) → O2*", "times": "9", "rev-vdW-DF2": [-1.65, 0.0, 5.2, 5.1, 5.1], "r²SCAN+rVV10": [-1.42, 0.0, 5.2, 5.1, 5.1], "optB88-vdW": [-1.7, 0.0, 5.2, 5.1, 5.1], "RPBE": [-1.24, 0.0, 5.2, 5.1, 5.1]}, {"step": "C2H2* → CHC* + H*", "values": "as above"}, {"step": "CHC* → C2* + H*", "times": "2", "values": "as above"}, {"step": "O2* → 2 O*, with no saddle by assumption", "times": "9", "note": "Many starts of O2* fell apart as they relaxed on the learned potential PET-MAD, so the simulation lets it split and rejoin with no saddle, beside any path that has one. DFT didn't test that.", "reaction_energy_eV": {"rev-vdW-DF2": -6.85, "r²SCAN+rVV10": -7.38, "optB88-vdW": -6.89, "RPBE": -6.29}}, {"step": "C2* + O* → CCO*", "times": "7/2", "rev-vdW-DF2": [2.17, 2.7, -15.2, -10.2, -6.7], "r²SCAN+rVV10": [2.36, 2.87, -17.0, -11.7, -8.0], "optB88-vdW": [2.22, 2.74, -15.7, -10.6, -7.0], "RPBE": [1.98, 2.7, -15.2, -10.2, -6.7], "bonds_at_the_saddle": "C–O 1.58 Å", "log10_prefactor": 13.5}, {"step": "CCO* → CO* + C*", "times": "7/2", "rev-vdW-DF2": [-0.3, 0.84, 4.9, 6.4, 7.5], "r²SCAN+rVV10": [-0.37, 0.89, 4.4, 6.1, 7.2], "optB88-vdW": [-0.3, 0.79, 5.4, 6.9, 7.9], "RPBE": [-0.23, 0.64, 7.0, 8.2, 9.1], "bonds_at_the_saddle": "C–C 1.78 Å", "log10_prefactor": 13.9}, {"step": "CH* + O* → HCO*", "rev-vdW-DF2": [1.84, 2.14, -9.7, -5.7, -2.9], "r²SCAN+rVV10": [2.01, 2.3, -11.4, -7.1, -4.1], "optB88-vdW": [1.86, 2.13, -9.7, -5.7, -2.9], "RPBE": [1.83, 2.15, -9.9, -5.8, -3.0], "bonds_at_the_saddle": "C–O 1.76 Å", "log10_prefactor": 13.1}, {"step": "HCO* → CO* + H*", "rev-vdW-DF2": [-0.12, 0.67, 7.5, 8.6, 9.4], "r²SCAN+rVV10": [-0.16, 0.69, 7.3, 8.4, 9.2], "optB88-vdW": [-0.1, 0.7, 7.2, 8.3, 9.2], "RPBE": [-0.27, 0.53, 9.0, 9.8, 10.4], "bonds_at_the_saddle": "C–H 1.42 Å", "log10_prefactor": 14.5}, {"step": "C* + O* → CO*", "times": "7/2", "rev-vdW-DF2": [1.73, 2.56, -13.8, -9.0, -5.7], "r²SCAN+rVV10": [1.88, 2.79, -16.1, -11.0, -7.4], "optB88-vdW": [1.71, 2.54, -13.5, -8.8, -5.5], "RPBE": [1.4, 2.42, -12.3, -7.8, -4.7], "bonds_at_the_saddle": "C–O 1.88 Å", "log10_prefactor": 13.5}, {"step": "CO* + O* → CO2*", "times": "10", "rev-vdW-DF2": [1.47, 1.74, -5.9, -2.7, -0.4], "r²SCAN+rVV10": [1.56, 1.86, -7.2, -3.8, -1.3], "optB88-vdW": [1.51, 1.76, -6.1, -2.8, -0.5], "RPBE": [1.58, 1.77, -6.2, -2.9, -0.6], "bonds_at_the_saddle": "C–O 1.66 Å", "log10_prefactor": 12.6}, {"step": "CO2* → CO2(g)", "times": "10", "rev-vdW-DF2": [1.55, 1.55, 0.1, 3.0, 5.0], "r²SCAN+rVV10": [1.77, 1.77, -2.2, 1.0, 3.3], "optB88-vdW": [1.54, 1.54, 0.2, 3.1, 5.1], "RPBE": [0.58, 0.58, 10.5, 11.6, 12.3], "log10_prefactor": 16.7}, {"step": "2 H* → H2*, with no saddle by assumption", "times": "5/2", "values": "as above"}, {"step": "H2* → H2(g)", "times": "5/2", "values": "as above"}, {"step": "Mo* → Mo(s)", "reaction_energy_eV": {"rev-vdW-DF2": -1.12, "r²SCAN+rVV10": -1.18, "optB88-vdW": -1.03, "RPBE": -0.99}}]}]}, "competing_reactions": {"fastest_steps_of_each_reactant_and_ligand": {"Mo(CH2CHCH2)Cp(CO)2*": [{"step": "Mo(CH2CHCH2)Cp(CO)2* → MoCp(CO)2* + CH2CHCH2*", "values": "as above"}, {"step": "Mo(CH2CHCH2)Cp(CO)2* → Mo(CH2CHCH)Cp(CO)2* + H*", "rev-vdW-DF2": [-1.14, 0.46, 9.8, 10.5, 11.0], "r²SCAN+rVV10": [-1.17, 0.46, 9.8, 10.5, 10.9], "optB88-vdW": [-1.14, 0.51, 9.3, 10.1, 10.6], "RPBE": [-1.17, 0.54, 9.0, 9.8, 10.4], "bonds_at_the_saddle": "C–H 1.59 Å", "log10_prefactor": 14.5}, {"step": "Mo(CH2CHCH2)Cp(CO)2* → Mo(CH2CHCH2)Cp(CO)* + CO*", "rev-vdW-DF2": [-0.02, 0.38, 8.9, 9.7, 10.2], "r²SCAN+rVV10": [-0.06, 0.42, 8.5, 9.3, 9.9], "optB88-vdW": [-0.1, 0.35, 9.3, 9.9, 10.4], "RPBE": [-0.27, 0.4, 8.7, 9.5, 10.0], "bonds_at_the_saddle": "Mo–C 2.74 Å", "log10_prefactor": 13.0}, {"step": "Mo(CH2CHCH2)Cp(CO)2* → Mo(CH2CHCH2)Cp(CO)2(g)", "rev-vdW-DF2": [5.17, 5.17, -35.8, -26.0, -19.1], "r²SCAN+rVV10": [5.74, 5.74, -41.9, -31.0, -23.4], "optB88-vdW": [4.85, 4.85, -32.4, -23.2, -16.7], "RPBE": [2.33, 2.33, -5.5, -1.0, 2.2], "log10_prefactor": 19.5}], "O2*": [{"step": "O2* → 2 O*", "rev-vdW-DF2": [-6.85, 0.08, 11.6, 11.7, 11.8], "r²SCAN+rVV10": [-7.38, 0.05, 11.9, 12.0, 12.1], "optB88-vdW": [-6.89, 0.08, 11.6, 11.8, 11.9], "RPBE": [-6.29, 0.14, 11.0, 11.2, 11.4], "bonds_at_the_saddle": "O–O 1.30 Å", "log10_prefactor": 12.4}, {"step": "O2* → O2(g)", "rev-vdW-DF2": [1.65, 1.65, -1.2, 1.7, 3.7], "r²SCAN+rVV10": [1.42, 1.42, 1.2, 3.7, 5.4], "optB88-vdW": [1.7, 1.7, -1.8, 1.2, 3.3], "RPBE": [1.24, 1.24, 3.1, 5.3, 6.8], "log10_prefactor": 16.2}], "NH3*": [{"step": "NH3* + N* → NH2* + NH*", "rev-vdW-DF2": [-0.63, 0.58, 7.3, 8.1, 8.7], "r²SCAN+rVV10": [-0.65, 0.62, 7.0, 7.8, 8.4], "optB88-vdW": [-0.62, 0.6, 7.1, 7.9, 8.5], "RPBE": [-0.45, 0.7, 6.1, 7.1, 7.8], "bonds_at_the_saddle": "N–H 1.22 Å, N–H 1.45 Å", "log10_prefactor": 13.2}, {"step": "NH3* → NH2* + H*", "rev-vdW-DF2": [-0.83, 0.76, 5.8, 6.9, 7.7], "r²SCAN+rVV10": [-0.9, 0.78, 5.7, 6.8, 7.6], "optB88-vdW": [-0.82, 0.82, 5.2, 6.4, 7.3], "RPBE": [-0.65, 0.92, 4.1, 5.5, 6.5], "bonds_at_the_saddle": "N–H 1.33 Å", "log10_prefactor": 13.6}, {"step": "NH3* → NH3(g)", "rev-vdW-DF2": [1.12, 1.12, 4.3, 6.2, 7.5], "r²SCAN+rVV10": [1.21, 1.21, 3.3, 5.4, 6.8], "optB88-vdW": [1.12, 1.12, 4.3, 6.2, 7.4], "RPBE": [0.67, 0.67, 9.1, 10.2, 10.8], "log10_prefactor": 16.0}], "CH2CHCH2*": [{"step": "CH2CHCH2* → CH2CHCH* + H*", "values": "as above"}, {"step": "CH2CHCH2* + O* → CH2CHCH* + OH*", "rev-vdW-DF2": [0.74, 1.36, -0.3, 2.0, 3.7], "r²SCAN+rVV10": [0.76, 1.41, -0.9, 1.5, 3.3], "optB88-vdW": [0.75, 1.43, -1.1, 1.4, 3.2], "RPBE": [0.76, 1.41, -0.9, 1.6, 3.3], "bonds_at_the_saddle": "C–H 1.55 Å, H–O 1.22 Å", "log10_prefactor": 14.0}], "(Cp)*": [{"step": "(Cp)* → CHCHCHCHCH*", "values": "as above"}, {"step": "(Cp)* → cyclo[CCHCHCHCH]* + H*", "rev-vdW-DF2": [-0.31, 0.75, 6.2, 7.3, 8.2], "r²SCAN+rVV10": [-0.41, 0.75, 6.2, 7.4, 8.2], "optB88-vdW": [-0.29, 0.8, 5.7, 6.9, 7.8], "RPBE": [-0.27, 0.78, 5.9, 7.1, 8.0], "bonds_at_the_saddle": "C–H 1.51 Å", "log10_prefactor": 14.0}, {"step": "(Cp)* + O* → cyclo[CCHCHCHCH]* + OH*", "rev-vdW-DF2": [0.81, 1.51, -2.2, 0.4, 2.3], "r²SCAN+rVV10": [0.76, 1.51, -2.2, 0.4, 2.3], "optB88-vdW": [0.82, 1.55, -2.6, 0.1, 2.0], "RPBE": [0.83, 1.5, -2.1, 0.5, 2.4], "bonds_at_the_saddle": "C–H 1.58 Å, H–O 1.16 Å", "log10_prefactor": 13.7}], "CO*": [{"step": "CO* → C* + O*", "rev-vdW-DF2": [-1.73, 0.83, 3.9, 5.4, 6.4], "r²SCAN+rVV10": [-1.88, 0.9, 3.1, 4.7, 5.8], "optB88-vdW": [-1.71, 0.82, 4.0, 5.4, 6.4], "RPBE": [-1.4, 1.03, 1.8, 3.6, 4.9], "bonds_at_the_saddle": "C–O 1.88 Å", "log10_prefactor": 12.7}, {"step": "CO* → CO(g)", "rev-vdW-DF2": [1.97, 1.97, -4.7, -1.1, 1.4], "r²SCAN+rVV10": [2.17, 2.17, -6.7, -2.8, -0.1], "optB88-vdW": [1.91, 1.91, -4.0, -0.5, 1.8], "RPBE": [1.45, 1.45, 0.9, 3.5, 5.3], "log10_prefactor": 16.2}]}, "the_precursor_alone": {"about": "One dose and purge of the precursor on the clean face at 400 °C, in rev-vdW-DF2's simulation.", "gases_given_off_less_taken_up_per_nm2": {"H2(g)": 4.1, "Mo(CH2CHCH2)Cp(CO)2(g)": -1.6}, "left_on_each_nm2": {"C2*": 2.4, "MoCp(CO)2*": 1.5, "C*": 0.51, "O*": 0.16}, "one_of_its_routes": "Mo(CH2CHCH2)Cp(CO)2(g) → MoCp(CO)2* + 5/2 H2(g) + 3/2 C2*", "steps": [{"step": "Mo(CH2CHCH2)Cp(CO)2(g) → Mo(CH2CHCH2)Cp(CO)2*", "values": "as above"}, {"step": "Mo(CH2CHCH2)Cp(CO)2* → MoCp(CO)2* + CH2CHCH2*", "values": "as above"}, {"step": "CH2CHCH2* → CH2CHCH* + H*", "values": "as above"}, {"step": "CH2CHCH* → CHCHCH* + H*", "values": "as above"}, {"step": "CHCHCH* → C2H2* + CH*", "values": "as above"}, {"step": "C2H2* → CHC* + H*", "values": "as above"}, {"step": "CHC* → C2* + H*", "values": "as above"}, {"step": "CH* → C* + H*", "values": "as above"}, {"step": "2 C* → C2*", "times": "1/2", "values": "as above"}, {"step": "2 H* → H2*, with no saddle by assumption", "times": "5/2", "values": "as above"}, {"step": "H2* → H2(g)", "times": "5/2", "values": "as above"}]}, "by_thermodynamics": {"about": "Each reactant's most favourable overall reaction by itself or with the film, whatever its rate, among the calculated solids and this network's gases, by rev-vdW-DF2's free energy at 300 °C.", "Mo(CH2CHCH2)Cp(CO)2": {"reaction": "20 Mo(s) + Mo(CH2CHCH2)Cp(CO)2(g) → 10 Mo2C(s) + MoO2(s) + 5 H2(g)", "electronic energy, and free energy at 200, 300 and 400 °C with each gas at 1 bar, in eV": {"rev-vdW-DF2": [-9.21, -12.23, -12.58, -12.96], "r²SCAN+rVV10": [-8.45, -11.48, -11.83, -12.21], "optB88-vdW": [-8.87, -11.89, -12.24, -12.62], "RPBE": [-5.31, -8.34, -8.69, -9.06]}, "agreement": "The functionals agree on the sign at 300 °C, where they differ by up to 3.89 eV, or 34% of its mean size."}, "O2": {"reaction": "Mo(s) + O2(g) → MoO2(s)", "electronic energy, and free energy at 200, 300 and 400 °C with each gas at 1 bar, in eV": {"rev-vdW-DF2": [-6.27, -5.32, -5.13, -4.94], "r²SCAN+rVV10": [-6.48, -5.53, -5.34, -5.15], "optB88-vdW": [-6.56, -5.61, -5.42, -5.23], "RPBE": [-5.19, -4.23, -4.04, -3.86]}, "agreement": "The functionals agree on the sign at 300 °C, where they differ by up to 1.38 eV, or 28% of its mean size."}, "NH3": {"reaction": "2 Mo(s) + NH3(g) → Mo2N(s) + 3/2 H2(g)", "electronic energy, and free energy at 200, 300 and 400 °C with each gas at 1 bar, in eV": {"rev-vdW-DF2": [-0.29, -0.78, -0.82, -0.86], "r²SCAN+rVV10": [-0.12, -0.61, -0.64, -0.69], "optB88-vdW": [-0.35, -0.84, -0.88, -0.92], "RPBE": [0.37, -0.12, -0.16, -0.2]}, "agreement": "The functionals agree on the sign at 300 °C, where they differ by up to 0.72 eV, or 115% of its mean size."}}, "decomposition_in_the_gas": {"method": "Single points in Gaussian bases in our DFT code, on PBE0-D3(BJ) structures, for the single steps that a search with the learned potential OrbMol-v2 found likeliest. Saddles have transition-state theory's rates, and bonds that break without one a ceiling, from rejoining at every collision. The rates are for 10 Pa of the vapour in 100 Pa of N2, and are forward ones alone, so less is lost where the products rejoin. Surfaces, chains and routes of several steps aren't counted, and can be far faster. Against 5 measured rates of silanes' and aluminium alkyls' eliminations at high pressure, the rates were off by a mean factor of 18.1 in ωB97M-V, 19.8 in PBE0-D3(BJ) and 86.0 in r²SCAN-D4. As free-energy barriers, in ωB97M-V, 8 differences between them of over 0.2 eV (0.68 on average) were 29% off, and 100% had the right sign. So ωB97M-V missed our pass mark (tenfold, with differences under 50% off and 85% right in sign). No transition metal's rate was checked, nor the slowing at low pressure. These rates aren't in the simulation.", "Mo(CH2CHCH2)Cp(CO)2": {"fastest_at_400_°C": "Mo(CH2CHCH2)Cp(CO)2 → Mo(CH2CHCH2)Cp(CO) + CO", "log10 of a ceiling on the calculated channels' forward rate per second at 200, 300 and 400 °C": {"ωB97M-V": [-2.1, 1.5, 4.0], "PBE0-D3(BJ)": [-6.0, -1.7, 1.3], "r²SCAN-D4": [-6.8, -2.4, 0.7], "ωB97M(2)": [-4.1, -0.2, 2.6], "CCSD(T)": [-3.4, 0.4, 3.1]}}, "O2": {"fastest_at_400_°C": "O2 → 2 O", "log10 of a ceiling on the calculated channels' forward rate per second at 200, 300 and 400 °C": {"ωB97M-V": [-48.3, -38.7, -32.0], "PBE0-D3(BJ)": [-49.1, -39.4, -32.5], "r²SCAN-D4": [-51.4, -41.2, -34.1], "ωB97M(2)": [-47.9, -38.4, -31.7], "CCSD(T)": [-45.8, -36.6, -30.2]}}, "NH3": {"fastest_at_400_°C": "NH3 → NH2 + H", "log10 of a ceiling on the calculated channels' forward rate per second at 200, 300 and 400 °C": {"ωB97M-V": [-38.2, -29.6, -23.6], "PBE0-D3(BJ)": [-36.8, -28.6, -22.7], "r²SCAN-D4": [-36.3, -28.1, -22.3], "ωB97M(2)": [-38.4, -29.8, -23.8], "CCSD(T)": [-37.9, -29.4, -23.5]}}}}, "simulated_growth": {"about": "Simulated every 25 °C. Growth is the metal's atoms a nm² in the last cycle, and counts from 0.15. It's unlimited, as in chemical vapour deposition, if it's over 30 or if a dose of the precursor by itself still deposits over a quarter as much after 200 to 1,900 s of it, on the shared steps, which lack any traps or routes that this cycle's add. That deposit may then still be changing, by tenfold or more. What one reactant deposits otherwise is named at about that share, and etching is a net loss of the metal. Such rates assume an endless supply of gas. Self-limited growth needn't be saturated, since the cycle may clear the residues that stop a reactant by itself. A window is where growth is self-limited, the metal's share of the deposit is within 9 at.% of the film's, the precursor doesn't go on depositing with its residues, and no foreign solid is named. One is named only if it's favoured at the end of every dose (in unlimited growth, of the precursor's), among the elements and the incomplete set of compounds, nearly all binary, that were calculated. The face also has to hold over one atom a nm² of each of its foreign elements, even if only in whole ligands, so a solid may be favoured within a window too. Of several, the one that gains most for each of its atoms is named, though another may be more stable. All four functionals put every checked deposition from a halide, a carbonyl or RuO4 too far uphill, by about half of its enthalpy's mean size, so a lack of growth, or etching, may be false even where they agree.", "doubt": "As the precursor lands, a ligand already lets go of much of its hold on the metal, so its binding includes that, and its first barriers aren't those of the whole molecule. Whether a search finds such a form is partly chance, and can make similar precursors' binding differ by over 2 eV. The precursor's carbon has no sink in the model's main runs, so any that stays shuts the face, and limits the growth by assumption. A lack of deposition by the precursor alone, or a window's upper end, is therefore no sign that it's stable. In the other limit, if its carbon can also become graphite with no barrier, which may be too easy, the precursor alone first goes on depositing at 525 °C in rev-vdW-DF2. Only bare C atoms and chains become graphite, so any other fragments can jam the face, and delay that by over 100 K. Near or below the simulated amounts of O*, DFT's layers rebuild the face or react, so their saturation is unsure, and a real face may go on reacting. Whether rev-vdW-DF2 has a window rests on which adsorbates are assumed to crowd each other.", "rev-vdW-DF2": {"outcomes": {"50 to 175 °C": "no growth of Mo, with solid MoO2 favoured", "200 to 350 °C": "self-limited growth, with solid MoO2 favoured", "375 to 650 °C": "self-limited growth"}, "°C": [100, 150, 200, 250, 300, 350, 400], "Mo in a cycle": [0, 0, 1.5, 1.5, 1.4, 1.4, 1.4], "Mo from the precursor alone, with no sink for its carbon": [0, 0, 0, 0, 0, 0, 0], "Mo from the precursor alone, if its residues can form solids, and its carbon graphite, with no barrier": [0, 0, 0, 0, 0, 0, 0], "earlier_cycles_that_did_grow_where_the_last_doesn't,_if_ten_or_more": {"125 °C": 24, "150 °C": 17, "175 °C": 14}, "C left in broken ligands by its first dose": [4.9, 4.8, 4.7, 4.7, 4.8, 4.8, 5.2], "at_175_°C_where_the_cycles_give_no_growth": {"left_on_each_nm2": {"O*": 16, "MoO(Cp)*": 2.4, "MoCp(CO)2*": 0.084}, "most_limiting_step": "The face is still slowly filling with C and O, of which the doses remove less than they bring."}}, "r²SCAN+rVV10": {"outcomes": {"50 to 200 °C": "no growth of Mo, with solid MoO2 favoured", "225 to 400 °C": "self-limited growth, with solid MoO2 favoured", "425 to 650 °C": "self-limited growth"}, "°C": [100, 150, 200, 250, 300, 350, 400], "Mo in a cycle": [0, 0, 0, 1.5, 1.5, 1.4, 1.4], "Mo from the precursor alone, with no sink for its carbon": [0, 0, 0, 0, 0, 0, 0], "Mo from the precursor alone, if its residues can form solids, and its carbon graphite, with no barrier": [0, 0, 0, 0, 0, 0, 0], "still_changing_in_the_last_cycle": "150 °C", "earlier_cycles_that_did_grow_where_the_last_doesn't,_if_ten_or_more": {"150 °C": 74, "175 °C": 26, "200 °C": 57}, "C left in broken ligands by its first dose": [4.9, 4.8, 4.7, 4.7, 4.7, 4.8, 4.9], "at_200_°C_where_the_cycles_give_no_growth": {"left_on_each_nm2": {"O*": 16, "MoO(Cp)*": 2.2, "H*": 0.42, "MoCp(CO)2*": 0.19}, "most_limiting_step": "The face is still slowly filling with C and O, of which the doses remove less than they bring."}}, "optB88-vdW": {"outcomes": {"50 to 200 °C": "no growth of Mo, with solid MoO2 favoured", "225 to 375 °C": "self-limited growth, with solid MoO2 favoured", "400 to 650 °C": "self-limited growth"}, "°C": [100, 150, 200, 250, 300, 350, 400], "Mo in a cycle": [0, 0, 0, 1.3, 1.3, 1.3, 1.3], "Mo from the precursor alone, with no sink for its carbon": [0, 0, 0, 0, 0, 0, 0], "Mo from the precursor alone, if its residues can form solids, and its carbon graphite, with no barrier": [0, 0, 0, 0, 0, 0, 0], "C left in broken ligands by its first dose": [4.9, 4.7, 4.7, 4.7, 4.8, 4.9, 5.4], "at_200_°C_where_the_cycles_give_no_growth": {"left_on_each_nm2": {"O*": 16, "MoO(Cp)*": 2.3, "MoCp(CO)2*": 0.12}, "most_limiting_step": "Mo(Cp)* → Mo* + (Cp)*, in the dose and purge of NH3. Its barrier on the bare face is 0.11 eV. Made ten times faster both ways, it raises the growth a few cycles later from 7.5e-07 to 7.2e-06, the most of 1 tried that pile up no residue. Over the last 20 of 200 more cycles the mean growth is 5.9e-06 with that haste, and 9.5e-07 without. It makes a bare adatom, which real growth may not need."}}, "RPBE": {"outcomes": {"50 to 225 °C": "no growth of Mo, with solid Mo4O11 favoured", "250 to 300 °C": "self-limited growth, with solid Mo4O11 favoured", "325 to 650 °C": "self-limited growth"}, "°C": [100, 150, 200, 250, 300, 350, 400], "Mo in a cycle": [0, 0, 0, 0.27, 1.1, 1.1, 1.3], "Mo from the precursor alone, with no sink for its carbon": [0, 0, 0, 0, 0, 0, 0], "Mo from the precursor alone, if its residues can form solids, and its carbon graphite, with no barrier": [0, 0, 0, 0, 0, 2.4, 21], "C left in broken ligands by its first dose": [4.5, 4.5, 4.5, 4.5, 4.6, 5.3, 8.5], "at_225_°C_where_the_cycles_give_no_growth": {"left_on_each_nm2": {"O*": 14, "MoO(Cp)*": 2.4}, "most_limiting_step": "Mo(Cp)* → Mo* + (Cp)*, in the dose and purge of NH3. Its barrier on the bare face is 0.11 eV. Made ten times faster both ways, it raises the growth a few cycles later from 2.1e-06 to 6.9e-06, the most of 1 tried that pile up no residue. Over the last 20 of 200 more cycles the mean growth is 6.2e-06 with that haste, and 2.4e-06 without. It makes a bare adatom, which real growth may not need."}}, "rev-vdW-DF2, if every adsorbate crowds every other": {"50 °C": "no growth of Mo, with solid MoO2 favoured", "75 to 300 °C": "no growth of Mo, with solid C favoured", "325 to 650 °C": "no growth of Mo, with solid MoO2 favoured"}}, "one_simulated_cycle": {"about": "Cycle 11 of rev-vdW-DF2's simulation at 400 °C, on each nm². Only the largest amounts are given.", "doses": [{"dose": "Mo(CH2CHCH2)Cp(CO)2", "gases_given_off_less_taken_up": {"H2(g)": 5.2, "Mo(CH2CHCH2)Cp(CO)2(g)": -1.4, "CO(g)": 0.7, "CO2(g)": 0.64, "CpH(g)": 0.021}, "left_after_its_purge": {"O*": 14, "C2*": 2.8, "MoCp(CO)2*": 1.2, "C*": 0.56, "CCHCHCC*": 0.15}}, {"dose": "O2", "gases_given_off_less_taken_up": {"CO2(g)": 12, "O2(g)": -12, "H2(g)": 1.5, "CO(g)": 0.16}, "left_after_its_purge": {"O*": 15, "MoO(Cp)*": 0.7}}, {"dose": "NH3", "gases_given_off_less_taken_up": {"O2(g)": 0.04}, "left_after_its_purge": {"O*": 15, "MoO(Cp)*": 0.7}}]}, "simulated_window_up_to_400_°C": {"rev-vdW-DF2": "375 to 400 °C", "r²SCAN+rVV10": "none", "optB88-vdW": "400 °C", "RPBE": "325 to 400 °C", "agreement": "The functionals disagree on whether there is one.", "rev-vdW-DF2, if every adsorbate crowds every other": "none", "what the precursor's own deposition leaves of each window if its carbon can also become graphite with no barrier": {"rev-vdW-DF2": "375 to 400 °C", "optB88-vdW": "400 °C", "RPBE": "none"}, "caveat": "Within rev-vdW-DF2's window, a long dose of the precursor by itself favours solid C. It might go on decomposing on that solid, which the model can't show, so a real window may end far lower.", "solids_within_a_cycle": "At 400 °C rev-vdW-DF2 favours solid C after Mo(CH2CHCH2)Cp(CO)2, by 0.78 eV an atom; and MoO2 after O2, by 1.51 eV an atom; and MoO2 after NH3, by 1.24 eV an atom. The model keeps such atoms on top, for another dose to remove, so a real film may be less pure, or that solid.", "self-limited growth, without the window's other conditions": {"rev-vdW-DF2": "200 to 400 °C", "r²SCAN+rVV10": "225 to 400 °C", "optB88-vdW": "225 to 400 °C", "RPBE": "250 to 400 °C"}}}